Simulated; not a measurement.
{"film": "organosilicate glass (SiCOH) with one methyl group to three Si", "gas": "H₂", "method": "Plane-wave PAW DFT in VASP 6.6.1, at Γ, in fixed periodic cells with one neutral molecule or atom of the gas. The learned potential PET-MAD-S 1.6, with D3, proposed the sites and paths, and chose the optimiser's steps. Any structure here was then relaxed on r²SCAN+rVV10's own forces, with a cutoff of 400 eV and VASP's standard PAW datasets for most non-metals. Those settings also gave the vibrations, and leave multiple bonds such as N₂'s about 1% too long. Energies are single points at those structures, with more accurate datasets and a cutoff of 600 eV, in r²SCAN+rVV10, rev-vdW-DF2, PBE0-D3(BJ) and r²SCAN. The last lacks long-range dispersion, and any of them may prefer another site or path than the first's. Spin is assumed to be absent. Energies have no zero-point or thermal term, unless they say so.", "cells": "The film is modelled by 5 periodic cells, with no surface, which were chosen from 12 for a low energy and a wide gap. Each was built from chosen groups, with no dangling bond, by Wooten, Winer and Weaire's bond switching on our own rough springs, at a chosen 1.72 g/cm³, so its chemistry is assumed, and a deposited film has more defects. The learned potential PET-MAD-S 1.6 then relaxed each, with or without a brief anneal, and kept whichever of 60 or more local disturbances lowered it, and r²SCAN+rVV10 relaxed it to zero stress. This case tried 5 of them, with their atoms relaxed again in VASP.", "check_against_measurements": "This case has no verdict of its own. r²SCAN+rVV10's medians, with zero-point energy, were compared with measurements by marks that were set beforehand. For He, Ne, H₂, O₂, Ar and N₂ in plain, melt-quenched amorphous SiO₂ they're 0.07 eV from silica glass's heats of solution on average, and five bind too strongly. That passes the mark of 0.1 eV, but is 64% of their mean size, so it shows little more than that they're small. SiO₂ of ordinary density that was built by bond switching does the same.", "known_errors": "These are in r²SCAN+rVV10, with percentages of the values' mean size. A case's cells scatter by 0.12 eV (33%) on average, as a standard deviation, so a median of five is itself rough. In cells of 22 films, nearly all of light elements, eight k-points, relaxing at the final settings, or single points in a second code (our DFT code) each moved the value by at most 0.006 eV (under 2%) on average, as did eight copies of the cell with one molecule, in the learned potential. A harder search from another seed found a site more than 0.05 eV lower in 1 of 30 cells, by 0.38 eV (57% of that one).", "film_alone": {"atoms_in_a_cell": {"Si": 30, "C": 10, "O": 55, "H": 30}, "density_g_per_cm3": 1.81, "median_gap_at_Γ_eV": {"r²SCAN+rVV10": 6.2, "rev-vdW-DF2": 5.37, "PBE0-D3(BJ)": 8.0, "r²SCAN": 6.34}}, "definitions": "A cell's energy of solution is that of moving one molecule or atom from the vacuum to the lowest site found in that cell, and is negative where it binds. The gas has to stay whole, with no new covalent bond, though it may bind to a metal's ion, and H₂O, NH₃, HF and H₂ to any cation. The potential relaxed it from dozens of starts in each cell, and r²SCAN+rVV10 from the lowest few of those. A real film also has rare sites that cells so small lack, which could hold the first of a gas more tightly. The gas's vibrations are harmonic, with the film held. One whose force constant is negative or under 0.05 eV/Å² is listed as soft, and is raised to that wherever it's used. The film's strain energy is that of its atoms as they stand, with the gas taken away, minus the relaxed film's. Two of the film's atoms count as bonded up to 0.33 Å beyond their covalent radii's sum, but not a metal to a metal, Si or Ge, nor two cations that only share an edge. A bond is listed as broken or made only if their distance also changes by more than 0.5 Å.", "cells_with_a_value": 5, "free_gas_in_r²SCAN+rVV10": {"bonds_Å": [0.742], "wavenumbers_per_cm": [4400]}, "median_energy_of_solution_eV": {"r²SCAN+rVV10": -0.11, "rev-vdW-DF2": -0.12, "PBE0-D3(BJ)": -0.13, "r²SCAN": -0.04}, "methods_with_dispersion_agree": {"on_the_sign": true, "spread_eV": 0.02, "as_a_percent_of_r²SCAN+rVV10's": 18}, "r²SCAN+rVV10's_median_with_the_gas's_zero-point_energy_eV": -0.06, "by_cell": {"cell 1": {"energy_above_the_free_gas_eV": {"r²SCAN+rVV10": -0.11, "rev-vdW-DF2": -0.13, "PBE0-D3(BJ)": -0.15, "r²SCAN": -0.04}, "r²SCAN+rVV10": {"zero-point_energy_above_the_free_gas's_eV": 0.06, "gas's_wavenumbers_per_cm": ["soft", 150, 190, 220, 270, 4350], "gas's_bonds_Å": [0.746], "nearest_contacts_Å": "H···H 2.76, H···O 2.77, H···H 2.83, H···H 2.83, H···O 2.87, H···O 2.98", "gas's_Bader_charge": 0.0, "from_its_centre_to_the_untouched_film's_nearest_atom_Å": 2.82, "film's_largest_move_Å": "H 0.05", "film's_strain_energy_eV": 0.0, "film's_bonds_changed": "none", "gas's_atoms_from_its_centre_Å": "H 0.14 -0.24 -0.25; H -0.14 0.24 0.25", "film's_atoms_within_4_Å_of_that_centre": "H 1.06 2.23 -1.37; H -2.43 0.52 -1.39; H 2.84 -0.76 0.02; O -2.43 1.01 1.60; H 2.44 0.95 1.66; O 0.75 -3.03 0.04; O -1.84 -2.62 0.63; O -0.30 1.17 3.07; C -3.37 1.00 -1.07; Si 2.12 -2.91 0.93; C 3.28 -1.76 0.11; O 1.71 -2.34 2.39; Si -0.70 -3.71 0.27; Si -1.91 1.11 3.11; Si -3.72 0.62 0.69; C 2.47 1.55 2.58; C 1.52 3.19 -1.63; O -1.60 -1.22 -3.45"}}, "cell 2": {"energy_above_the_free_gas_eV": {"r²SCAN+rVV10": -0.11, "rev-vdW-DF2": -0.13, "PBE0-D3(BJ)": -0.14, "r²SCAN": -0.04}, "r²SCAN+rVV10": {"zero-point_energy_above_the_free_gas's_eV": 0.05, "gas's_wavenumbers_per_cm": ["soft", 120, 120, 200, 230, 4360], "gas's_bonds_Å": [0.746], "nearest_contacts_Å": "H···H 2.82, H···O 2.83, H···O 2.92, H···H 3.14, H···O 3.21, H···O 3.31", "gas's_Bader_charge": 0.01, "from_its_centre_to_the_untouched_film's_nearest_atom_Å": 2.77, "film's_largest_move_Å": "H 0.06", "film's_strain_energy_eV": 0.0, "film's_bonds_changed": "none", "gas's_atoms_from_its_centre_Å": "H -0.19 0.19 0.26; H 0.19 -0.19 -0.26", "film's_atoms_within_4_Å_of_that_centre": "H -0.31 2.21 -1.71; O -2.30 -0.93 1.92; O 0.67 -2.67 -1.53; H 1.65 -0.79 2.60; O -3.04 -1.34 -0.49; O -1.50 -1.61 -2.59; H 2.97 0.01 1.74; H 0.19 3.48 0.68; O -1.07 0.87 3.38; Si -2.89 -0.99 -2.05; O -2.85 0.60 -2.27; H 2.53 -0.36 -2.69; O 2.48 -2.75 0.42; C -1.07 2.80 -2.24; C 2.73 -0.79 2.44; Si -3.03 -1.99 0.98; Si -0.70 -2.99 -2.34; Si -1.87 -0.53 3.42"}}, "cell 3": {"energy_above_the_free_gas_eV": {"r²SCAN+rVV10": -0.11, "rev-vdW-DF2": -0.12, "PBE0-D3(BJ)": -0.13, "r²SCAN": -0.04}, "r²SCAN+rVV10": {"zero-point_energy_above_the_free_gas's_eV": 0.05, "gas's_wavenumbers_per_cm": ["soft", 130, 170, 190, 230, 4360], "gas's_bonds_Å": [0.746], "nearest_contacts_Å": "H···O 2.78, H···O 2.92, H···H 2.98, H···O 3.07, H···H 3.09, H···O 3.12", "gas's_Bader_charge": 0.0, "from_its_centre_to_the_untouched_film's_nearest_atom_Å": 2.97, "film's_largest_move_Å": "H 0.08", "film's_strain_energy_eV": 0.0, "film's_bonds_changed": "none", "gas's_atoms_from_its_centre_Å": "H -0.03 0.20 0.31; H 0.03 -0.20 -0.31", "film's_atoms_within_4_Å_of_that_centre": "H 2.35 -1.63 0.89; H 1.08 -2.13 2.01; O -0.83 1.29 2.74; O 1.95 -0.38 -2.50; O 1.07 2.07 -2.20; O -2.94 0.71 1.31; O 1.75 0.86 2.72; O 3.05 1.29 -0.67; O -0.13 3.39 -0.13; Si 2.39 1.14 -2.16; C 2.14 -1.88 1.94; H -1.46 -1.71 2.89; H -2.79 -2.35 0.70; Si -2.29 1.80 2.31; H -2.72 1.90 -1.92; Si 0.59 1.80 3.36; Si 0.54 3.50 -1.63"}}, "cell 4": {"energy_above_the_free_gas_eV": {"r²SCAN+rVV10": -0.11, "rev-vdW-DF2": -0.12, "PBE0-D3(BJ)": -0.13, "r²SCAN": -0.03}, "r²SCAN+rVV10": {"zero-point_energy_above_the_free_gas's_eV": 0.05, "gas's_wavenumbers_per_cm": ["soft", 140, 180, 180, 250, 4370], "gas's_bonds_Å": [0.746], "nearest_contacts_Å": "H···O 2.67, H···O 2.76, H···H 2.97, H···O 3.04, H···O 3.09, H···H 3.16", "gas's_Bader_charge": 0.0, "from_its_centre_to_the_untouched_film's_nearest_atom_Å": 3.01, "film's_largest_move_Å": "H 0.05", "film's_strain_energy_eV": 0.0, "film's_bonds_changed": "none", "gas's_atoms_from_its_centre_Å": "H 0.02 0.23 -0.29; H -0.02 -0.23 0.29", "film's_atoms_within_4_Å_of_that_centre": "H 2.57 0.71 1.39; O -0.35 2.40 -1.81; O -1.72 -1.12 2.27; H 1.50 2.01 1.92; O 1.74 -2.63 -0.55; O -3.18 -0.55 0.14; O 2.16 2.26 -1.06; O -2.77 1.70 -1.24; C 2.54 1.77 1.66; Si 1.17 2.57 -2.28; O -1.45 1.42 3.05; O 3.12 -0.78 -1.79; Si -3.03 -1.57 1.40; Si 2.30 -2.16 -1.98; O -0.64 -3.68 -0.26; Si -3.62 1.00 -0.06; O 1.10 -2.05 -3.08; Si 0.89 -3.76 0.23; Si -1.86 2.98 -1.67; H 3.10 -1.53 1.82; Si -1.65 -0.12 3.55"}}, "cell 5": {"energy_above_the_free_gas_eV": {"r²SCAN+rVV10": -0.11, "rev-vdW-DF2": -0.12, "PBE0-D3(BJ)": -0.13, "r²SCAN": -0.03}, "r²SCAN+rVV10": {"zero-point_energy_above_the_free_gas's_eV": 0.06, "gas's_wavenumbers_per_cm": [150, 170, 220, 250, 280, 4360], "gas's_bonds_Å": [0.746], "nearest_contacts_Å": "H···H 2.55, H···O 2.73, H···O 2.79, H···H 2.81, H···O 2.91, H···H 3.04", "gas's_Bader_charge": 0.0, "from_its_centre_to_the_untouched_film's_nearest_atom_Å": 2.37, "film's_largest_move_Å": "H 0.17", "film's_strain_energy_eV": 0.01, "film's_bonds_changed": "none", "gas's_atoms_from_its_centre_Å": "H 0.20 0.30 -0.09; H -0.20 -0.30 0.09", "film's_atoms_within_4_Å_of_that_centre": "H 0.45 -1.04 -2.27; O -2.32 0.22 1.83; H 1.60 1.28 2.14; H 1.83 -0.47 2.36; O 0.30 3.01 -0.43; O -1.72 -2.66 -0.69; O -2.82 1.60 -0.37; O 0.85 -3.16 -0.46; O -0.43 1.90 -2.73; Si -2.65 1.68 1.24; C 0.03 -0.90 -3.27; O -1.44 2.68 1.58; C 2.29 0.51 2.52; Si -1.06 0.57 -3.40; O -2.49 0.30 -2.68; O 3.15 -1.89 -0.20; Si -3.44 0.53 -1.42; H 3.20 0.56 1.92; O -3.65 -0.86 -0.61; O -1.65 -2.12 2.70; Si 0.24 3.20 -2.07; Si -0.63 -3.77 -0.26; Si -0.49 3.72 0.80; Si -2.07 -0.65 3.18; H -0.54 -1.80 -3.52; Si 2.33 -3.23 0.19"}}}, "run_times": ["r²SCAN+rVV10 relaxation and vibrations of the free gas, in VASP (2 atoms): 198 s on 16 vCPUs (AMD EPYC).", "single points in r²SCAN+rVV10, then rev-vdW-DF2, then r²SCAN, then PBE0-D3(BJ), in VASP, 16 runs (2 to 127 atoms): 162 to 1,964 s each on 16 vCPUs (AMD EPYC, Intel Xeon).", "r²SCAN+rVV10 relaxation of the film alone, in VASP, 7 runs (125 atoms): 247 to 530 s each on 16 vCPUs (AMD EPYC, Intel Xeon).", "the search for sites and paths with the learned potential PET-MAD-S 1.6, 5 runs (127 atoms): 3,238 to 8,126 s each on 16 vCPUs (AMD EPYC).", "r²SCAN+rVV10 relaxation of the gas at a site, in VASP, 20 runs (127 atoms): 157 to 554 s each on 16 vCPUs (AMD EPYC, Intel Xeon).", "r²SCAN+rVV10 search for the saddle at a top, in VASP, 34 runs (127 atoms): 289 to 1,239 s each on 16 vCPUs (AMD EPYC, Intel Xeon).", "r²SCAN+rVV10 relaxations from both sides of the highest top, in VASP, 5 runs (127 atoms): 691 to 1,517 s each on 16 vCPUs (AMD EPYC).", "single points in r²SCAN+rVV10, in VASP, 10 runs (125 atoms): 219 to 472 s each on 16 vCPUs (AMD EPYC, Intel Xeon).", "r²SCAN+rVV10 vibrations of the gas in the held film, in VASP, 10 runs (127 atoms): 443 to 748 s each on 16 vCPUs (AMD EPYC, Intel Xeon)."]}